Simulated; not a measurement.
{"formula": "BiCuOSe", "space_group": "P4/nmm", "property": "the band gap in LAK, TASK, mTASK or HLE17, semilocal stand-ins for a hybrid", "method": {"name": "a meta-GGA made for gaps, starting from the crystal as relaxed in r²SCAN", "program": "VASP 6.6.1", "settings": {"functional": "mTASK"}, "run_in": "mTASK", "in_general": "Each meta-GGA is self-consistent on the ground state's structure and magnetic order, without spin–orbit coupling. In our tests against measured gaps, mean errors for s–p semiconductors and wide-gap insulators were: TASK +0.1 and −0.5 eV, mTASK +0.4 and +0.5, LAK −0.2 and −2.4, HLE17 −0.3 and −1.7, and r²SCAN −0.6 and −2.5. All were low for oxides with empty d shells, and TASK averaged −0.7 in oxides and fluorides. VASP gives the levels, and our own scripts find the band edges. Any check in GPAW calls Libxc through a wrapper of our own for LAK and HLE17, and makes some of its PAW files afresh.", "caveats": ["With Tl, Pb or Bi, mTASK's gaps lay 1.0 eV over the measured ones on average in our six tests, partly for want of spin–orbit coupling."]}, "notes": ["With Tl, Pb or Bi, mTASK's gaps lay 1.0 eV over the measured ones on average in our six tests, partly for want of spin–orbit coupling."], "structure": {"origin_choice": 2, "cell": {"a": 3.916, "c": 9.035}, "sites": [["Bi", "2c", 0.25, 0.25, 0.3612], ["Cu", "2a", 0.75, 0.25, 0], ["O", "2b", 0.75, 0.25, 0.5], ["Se", "2c", 0.25, 0.25, 0.8276]], "relaxed_in": "r²SCAN", "starting_structure": "a calculated one from the Materials Project"}, "values": {"band_gap_in_mTASK_in_eV": 0.99, "excess_of_the_least_direct_gap_over_the_band_gap_in_mTASK_in_eV": 0.13}, "notes_on_the_results": {"notes": ["Band gap in mTASK, by VASP, on the structure that r²SCAN gave: 0.99 eV, indirect, from a point near k = (0.21, 0.14, 0) to Γ. The least direct gap is 1.12 eV, at a point near k = (0, 0, 0.44). Here k is in the reciprocal axes of the conventional cell.", "Band gap in r²SCAN itself, by our DFT code in the ground state: 0.56 eV, indirect, from a point near k = (0.19, 0.17, 0.01) to Z."]}, "run_times": {"this_calculation": ["VASP, mTASK ground state and band-edge search (8 atoms, 128 k-points): 4.9 min on 16 vCPUs (Intel Xeon)."]}}